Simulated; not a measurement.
{"material": "amorphous Ho₀.₆Al₀.₄O₁.₅ on GaN", "family": "amorphous insulators on GaN and silicon carbide", "design": {"channel": "GaN", "host": "Ho", "guest": "Al", "share": 0.4, "nitrogen": 0}, "what": "one cell of amorphous Ho₀.₆Al₀.₄O₁.₅", "formula": "Al17Ho25O63", "method": "Quenched from the melt with the learned potential PET-MAD, which also gave the vibrations, and relaxed with its cell in r²SCAN (our DFT code). The gap with vibrations is from one snapshot, so its difference from the gap at rest is noisy. A gap is at Γ. It passes over one filled level for every 20 anions, and up to as many empty ones that are spread over fewer than ten atoms. The optical permittivity is from r²SCAN in VASP.", "check_against_measurements": {"summary": "Barriers for holes were compared with 18 photoemission values from three groups, mostly of simple oxides on GaN. A change of insulator within one group's values was 0.63 eV off, against 1.03 eV for predicting no change, but among the metal oxides alone it was hardly better than predicting no change. Barriers for electrons failed the same check (1.6 eV off, no better than no change), and oxynitrides, the interface's own dipole and the other properties are unchecked.", "properties": {"barrier for holes": {"bar": "missed, with an error in a change of 0.63 eV, where 0.5 was allowed and predicting no change gives 1.03", "least_change_taken_as_resolved": "0.65 eV"}}, "failed": {"barrier for electrons": "an error in a change of 1.63 eV, against a bar of 0.50 and 1.60 for predicting no change"}}, "known_limit": "Against 12 measured cases on GaN and SiC, ten of this method's conduction edges were within about 0.8 eV, as often high as low. MgO's was about 3 eV too low, and that of an oxide of Al and Ti 1.5 eV too high. So a change in the barrier for electrons between insulators was no better than predicting none. Where our DFT code holds a lanthanide's 4f shell in the core, it uses pslibrary's PAW files with an added f projector. That projector was set by agreement with VASP, so a repeat in VASP isn't wholly independent.", "caveats": ["The learned potential treated Ho as Y. DFT has Ho with its 4f shell in the core, so the edges leave out any 4f levels.", "By our own rule, a cell is partly crystallised if its cations' strongest Bragg peak is over half a perfect crystal's. Glassy ones have 0.15 to 0.4 of it, and some lie between.", "The hybrid's gaps of these glasses can miss those of real films by about 2 eV either way. Silica's is 9.9 eV against a measured 8.9 (Afanas'ev and Stesmans, 2000), and MgO's barriers on GaN are 2.3 eV for holes and 0.1 for electrons, against a measured 1.2 and 2.8 (Supardan and colleagues, 2019)."], "quench_ps": 13.8, "partly_crystallised": false, "density_g_cm3": 6.697, "optical_permittivity_zz": 3.431, "gap_ev": {"r2scan": 4.17, "hse06": 5.175, "dielectric_dependent_pbe0": 6.296, "dielectric_dependent_pbe0_with_vibrations": 5.922}, "cations": {"Al": {"anions_around": 4.412, "median_bond_angstrom": 1.783}, "Ho": {"anions_around": 6.6, "median_bond_angstrom": 2.305}}, "largest_force_left_ev_angstrom": 0.027, "structure_from_learned_potential": {"lattice_angstrom": [[11.263, 0.0, 0.0], [0.0, 11.263, 0.0], [0.0, 0.0, 11.263]], "sites_fractional": [["O", 0.1644, 0.5334, 0.8153], ["Al", 0.6505, 0.9383, 0.1335], ["Ho", 0.0093, 0.6332, 0.9182], ["Ho", 0.4104, 0.9937, 0.4984], ["Al", 0.1812, 0.0687, 0.6225], ["Al", 0.2702, 0.2264, 0.2725], ["O", 0.9942, 0.6594, 0.3128], ["O", 0.1726, 0.3869, 0.6358], ["O", 0.8909, 0.9475, 0.8308], ["O", 0.8411, 0.2822, 0.2617], ["O", 0.1031, 0.2794, 0.8473], ["O", 0.8052, 0.657, 0.8345], ["Ho", 0.8593, 0.7968, 0.6876], ["Ho", 0.7028, 0.0236, 0.8131], ["O", 0.5988, 0.0492, 0.4185], ["Ho", 0.7174, 0.3614, 0.4078], ["Al", 0.6172, 0.3288, 0.9647], ["Ho", 0.1005, 0.325, 0.0497], ["Al", 0.9369, 0.0104, 0.5391], ["Al", 0.217, 0.3806, 0.7952], ["O", 0.3684, 0.1897, 0.1216], ["O", 0.1905, 0.671, 0.5364], ["O", 0.9631, 0.4616, 0.9969], ["O", 0.1473, 0.6409, 0.056], ["O", 0.7688, 0.8817, 0.2388], ["Al", 0.517, 0.7574, 0.7254], ["Ho", 0.4629, 0.4947, 0.2444], ["O", 0.2414, 0.7984, 0.8783], ["O", 0.9999, 0.4574, 0.4529], ["Ho", 0.3227, 0.3334, 0.5429], ["O", 0.075, 0.8774, 0.2179], ["O", 0.2941, 0.3778, 0.2021], ["Ho", 0.1903, 0.8071, 0.6861], ["O", 0.0906, 0.0004, 0.9855], ["O", 0.5764, 0.0876, 0.658], ["Ho", 0.1369, 0.8179, 0.4057], ["O", 0.3661, 0.3379, 0.7465], ["Ho", 0.0082, 0.2566, 0.3672], ["Ho", 0.4052, 0.673, 0.4917], ["O", 0.6773, 0.4224, 0.8543], ["O", 0.6462, 0.8391, 0.7643], ["O", 0.0272, 0.7127, 0.7406], ["O", 0.886, 0.4133, 0.6953], ["Ho", 0.7058, 0.5409, 0.6962], ["Ho", 0.438, 0.1665, 0.7774], ["O", 0.5073, 0.0023, 0.1431], ["O", 0.858, 0.6345, 0.5602], ["O", 0.9261, 0.0572, 0.3914], ["O", 0.3993, 0.6186, 0.1108], ["Ho", 0.9085, 0.9092, 0.0243], ["Ho", 0.3887, 0.7886, 0.2016], ["O", 0.3517, 0.4933, 0.4213], ["O", 0.5844, 0.1857, 0.9053], ["O", 0.2145, 0.6905, 0.2717], ["Ho", 0.0508, 0.5337, 0.6384], ["Al", 0.8401, 0.0139, 0.2725], ["O", 0.8204, 0.1909, 0.7656], ["Al", 0.8329, 0.1934, 0.1223], ["Ho", 0.0073, 0.1115, 0.8233], ["O", 0.1934, 0.2953, 0.396], ["O", 0.5232, 0.6566, 0.333], ["O", 0.3187, 0.1407, 0.6124], ["Ho", 0.8521, 0.4647, 0.1583], ["O", 0.1694, 0.9996, 0.7651], ["O", 0.7864, 0.2041, 0.5157], ["O", 0.033, 0.1179, 0.6075], ["O", 0.6744, 0.3816, 0.5939], ["O", 0.7929, 0.9813, 0.6006], ["O", 0.9415, 0.7324, 0.0743], ["O", 0.3664, 0.8418, 0.3869], ["Al", 0.1184, 0.0116, 0.1457], ["Ho", 0.1668, 0.5048, 0.3306], ["Al", 0.6851, 0.0797, 0.543], ["Ho", 0.6951, 0.7004, 0.2616], ["O", 0.7153, 0.9264, 0.992], ["O", 0.5822, 0.7934, 0.1316], ["O", 0.5595, 0.3389, 0.3192], ["O", 0.3993, 0.8246, 0.6435], ["O", 0.1424, 0.1594, 0.2039], ["O", 0.7131, 0.5902, 0.1087], ["O", 0.7834, 0.5329, 0.3409], ["O", 0.9346, 0.056, 0.1559], ["O", 0.2716, 0.3889, 0.96], ["Al", 0.225, 0.9486, 0.913], ["Al", 0.7947, 0.2913, 0.6467], ["Al", 0.9088, 0.583, 0.4212], ["Ho", 0.6528, 0.7093, 0.9592], ["O", 0.7202, 0.0921, 0.1869], ["O", 0.3564, 0.0416, 0.9111], ["O", 0.272, 0.9496, 0.1084], ["O", 0.371, 0.1409, 0.3589], ["O", 0.7478, 0.3148, 0.0547], ["O", 0.9969, 0.8671, 0.5513], ["Al", 0.0746, 0.7188, 0.1747], ["Al", 0.3847, 0.0472, 0.0634], ["O", 0.4873, 0.6805, 0.8608], ["O", 0.5555, 0.6436, 0.621], ["Al", 0.3668, 0.3362, 0.0661], ["Ho", 0.8603, 0.3523, 0.8818], ["Ho", 0.3074, 0.6168, 0.9436], ["Ho", 0.5407, 0.1554, 0.266], ["O", 0.9379, 0.2094, 0.9992], ["O", 0.2139, 0.9509, 0.5291], ["O", 0.5098, 0.3851, 0.0619], ["O", 0.0397, 0.3992, 0.2198]]}, "structure_after_r2scan": {"lattice_angstrom": [[11.001, -0.088, 0.206], [-0.088, 11.209, 0.179], [0.206, 0.179, 11.248]], "sites_fractional": [["O", 0.1592, 0.5368, 0.8161], ["Al", 0.6549, 0.9404, 0.1334], ["Ho", 0.9968, 0.6335, 0.9247], ["Ho", 0.4111, 0.9905, 0.4918], ["Al", 0.1872, 0.0728, 0.619], ["Al", 0.2653, 0.2227, 0.2733], ["O", 0.0018, 0.6607, 0.3273], ["O", 0.1724, 0.3961, 0.6347], ["O", 0.8923, 0.9409, 0.83], ["O", 0.8356, 0.2776, 0.2644], ["O", 0.0981, 0.2829, 0.8476], ["O", 0.7936, 0.6562, 0.8447], ["Ho", 0.8527, 0.7986, 0.6952], ["Ho", 0.7038, 0.0257, 0.8145], ["O", 0.6002, 0.0679, 0.4258], ["Ho", 0.707, 0.3589, 0.4136], ["Al", 0.6154, 0.3274, 0.9669], ["Ho", 0.0966, 0.3193, 0.0534], ["Al", 0.9457, 0.0077, 0.5394], ["Al", 0.2158, 0.3859, 0.7933], ["O", 0.3815, 0.1894, 0.1165], ["O", 0.1942, 0.6743, 0.5392], ["O", 0.96, 0.4583, 0.0014], ["O", 0.1392, 0.6543, 0.0522], ["O", 0.7615, 0.8804, 0.2488], ["Al", 0.5217, 0.7594, 0.7149], ["Ho", 0.4756, 0.4996, 0.2312], ["O", 0.2481, 0.801, 0.8707], ["O", 0.9979, 0.4533, 0.4598], ["Ho", 0.3223, 0.3381, 0.5399], ["O", 0.0719, 0.8732, 0.2207], ["O", 0.2967, 0.3763, 0.2027], ["Ho", 0.1891, 0.8121, 0.6843], ["O", 0.0857, 0.9945, 0.9824], ["O", 0.5898, 0.105, 0.6654], ["Ho", 0.1443, 0.8157, 0.4044], ["O", 0.3665, 0.3445, 0.7391], ["Ho", 0.9956, 0.2607, 0.3828], ["Ho", 0.4087, 0.6744, 0.4849], ["O", 0.6795, 0.4366, 0.8676], ["O", 0.6451, 0.8475, 0.7584], ["O", 0.0235, 0.7141, 0.7471], ["O", 0.8853, 0.4202, 0.7005], ["Ho", 0.7055, 0.5429, 0.6953], ["Ho", 0.4409, 0.174, 0.7719], ["O", 0.5021, 0.9856, 0.1514], ["O", 0.8577, 0.6329, 0.5684], ["O", 0.931, 0.0569, 0.3917], ["O", 0.4189, 0.6284, 0.0879], ["Ho", 0.9019, 0.9014, 0.0234], ["Ho", 0.3939, 0.7888, 0.1953], ["O", 0.3547, 0.4968, 0.4161], ["O", 0.5758, 0.1921, 0.9061], ["O", 0.2222, 0.6865, 0.2642], ["Ho", 0.0517, 0.5428, 0.6417], ["Al", 0.8396, 0.0098, 0.2803], ["O", 0.8264, 0.1925, 0.7686], ["Al", 0.8286, 0.1813, 0.1208], ["Ho", 0.0096, 0.11, 0.8241], ["O", 0.1897, 0.289, 0.3992], ["O", 0.5218, 0.6702, 0.3157], ["O", 0.3292, 0.1441, 0.6048], ["Ho", 0.8461, 0.4507, 0.1639], ["O", 0.1747, 0.0043, 0.7641], ["O", 0.8037, 0.2157, 0.5159], ["O", 0.0367, 0.1199, 0.6056], ["O", 0.6727, 0.3795, 0.602], ["O", 0.7967, 0.9851, 0.6015], ["O", 0.9181, 0.7169, 0.0956], ["O", 0.3611, 0.8417, 0.3805], ["Al", 0.1103, 0.0105, 0.1425], ["Ho", 0.168, 0.5012, 0.3311], ["Al", 0.6931, 0.0881, 0.5454], ["Ho", 0.7068, 0.6958, 0.2512], ["O", 0.7327, 0.9888, 0.0029], ["O", 0.6169, 0.788, 0.0996], ["O", 0.5508, 0.3385, 0.3216], ["O", 0.4031, 0.8264, 0.6323], ["O", 0.1435, 0.1588, 0.1933], ["O", 0.6767, 0.5495, 0.1367], ["O", 0.7839, 0.5297, 0.347], ["O", 0.9337, 0.0464, 0.1552], ["O", 0.2683, 0.3898, 0.9598], ["Al", 0.2295, 0.9479, 0.9141], ["Al", 0.8008, 0.2957, 0.6498], ["Al", 0.9067, 0.5791, 0.4297], ["Ho", 0.6212, 0.6423, 0.9704], ["O", 0.7166, 0.0895, 0.2047], ["O", 0.3636, 0.0431, 0.9076], ["O", 0.2693, 0.9469, 0.0983], ["O", 0.3641, 0.1275, 0.35], ["O", 0.7431, 0.304, 0.0566], ["O", 0.0006, 0.8633, 0.5545], ["Al", 0.0686, 0.7171, 0.1804], ["Al", 0.3906, 0.0467, 0.0601], ["O", 0.4812, 0.6616, 0.8385], ["O", 0.5669, 0.6527, 0.6052], ["Al", 0.3657, 0.3375, 0.064], ["Ho", 0.8647, 0.3495, 0.8841], ["Ho", 0.3005, 0.6208, 0.9359], ["Ho", 0.5382, 0.1585, 0.262], ["O", 0.9399, 0.2066, 0.0012], ["O", 0.2144, 0.9539, 0.5278], ["O", 0.5079, 0.3977, 0.0552], ["O", 0.0382, 0.4, 0.2238]]}, "run_times": ["r²SCAN and HSE06 on the channel's crystal in our DFT code (4 atoms): 11 s on 16 vCPUs (Intel Xeon).", "melt, quench and vibrations of the glass with PET-MAD, 6 runs (105 atoms): 2,509 to 5,559 s each on 4 vCPUs (AMD EPYC).", "r²SCAN relaxation of the glass in our DFT code, 6 runs (105 atoms): 148 to 268 s each on 16 vCPUs (AMD EPYC, Intel Xeon).", "levels of the glass in our DFT code, once with HSE06 and twice with dielectric-dependent PBE0, 6 runs (105 atoms): 164 to 646 s each on 16 vCPUs (AMD EPYC, Intel Xeon).", "melt and quench of the insulator on the channel with PET-MAD, 10 runs (287 atoms): 1,121 to 1,244 s each on 16 vCPUs (AMD EPYC).", "r²SCAN relaxation of the stack in our DFT code, 10 runs (377 atoms): 334 to 867 s each on 16 vCPUs (AMD EPYC, Intel Xeon)."]}